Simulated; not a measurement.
{"formula": "Fe(SO4)2", "space_group": "P-1", "property": "relaxed structure and formation energy", "method": {"name": "r²SCAN+rVV10", "program": "dft", "known_error": "On layered crystals in our tests, it missed measured formation enthalpies by 0.08 eV per atom and volumes by 1.9% on average. Its competing phases and elements may have used any of our builds. Put on one zero, their energies agreed within 0.13 meV per atom in nine of ten, but about one magnetic run in fifty ended in another state."}, "notes": ["The hull is built from a list of measured and predicted phases of these elements, in the same method. Most of those were relaxed by a learned potential and then loosely by DFT, which in a few left the potential's cell as it was.", "In our tests the cohesive energies of 22 transition metals missed by 0.4 eV per atom on average, and a compound carries its elements' errors in proportion.", "A label such as O1 counts that element's sites, in the structure's order.", "Its gap is called direct or indirect in the zone of the magnetic cell, which is twice as large as the crystal's primitive cell and folds its bands.", "Without a U, the gap in r²SCAN+rVV10 of a compound with moments on an open d shell can be several times too narrow.", "r²SCAN+rVV10 can choose the wrong magnetic order, or give one to a crystal that really has none."], "caution": "Some of these results are doubtful; see the notes after them.", "values": {"formation_energy_eV_per_atom": -1.327, "energy_above_hull_meV_per_atom": 79, "cohesive_energy_eV_per_atom": 4.41, "band_gap_eV": 0.41, "gap_is_direct": false, "least_direct_gap_eV": 0.5, "density_g_per_cm3": 3.13, "volume_Å3_per_atom": 11.94, "magnetic_order": "antiferromagnetic", "kind_of_order_is_decided_in_this_method": false, "net_moment_μB_per_formula_unit": 0.0, "dimensions_of_bonding": 2, "is_polar": false, "nearest_neighbours_Å": {"S–O": 1.43, "Fe–O": 1.9}, "neighbours": {"Fe": "6 O (2 at 1.90, 2 at 1.92 and 2 at 1.99 Å) [FeO₆ octahedron]", "S": "4 O at 1.43 to 1.52 Å", "O1": "1 S at 1.47 Å and 1 Fe at 1.99 Å (S–O–Fe 151°)", "O2": "1 S at 1.52 Å and 1 Fe at 1.90 Å (S–O–Fe 131°)", "O3": "1 S at 1.50 Å and 1 Fe at 1.92 Å (S–O–Fe 140°)", "O4": "1 S at 1.43 Å"}, "lowest_mixture_of_other_formulas": [{"formula": "Fe2(SO4)3", "space_group": "R-3", "share_of_atoms": 0.773, "formation_energy_eV_per_atom": -1.542, "structure_is_from": "the Materials Project"}, {"formula": "SO3", "space_group": "P2_1/c", "share_of_atoms": 0.182, "formation_energy_eV_per_atom": -1.164, "structure_is_from": "the Materials Project"}, {"formula": "O2", "space_group": "C2/m", "share_of_atoms": 0.045, "formation_energy_eV_per_atom": -0.068, "structure_is_from": "the Materials Project"}], "energy_above_that_mixture_meV_per_atom": 79}, "structure": {"cell": {"a": 4.777, "b": 4.953, "c": 6.297, "alpha": 90.2, "beta": 92.74, "gamma": 118.01}, "sites": [["Fe", "1a", 0, 0, 0], ["S", "2i", 0.3819, 0.6573, 0.2435], ["O", "2i", 0.2316, 0.768, 0.081], ["O", "2i", 0.26, 0.1528, 0.7653], ["O", "2i", 0.304, 0.3369, 0.1779], ["O", "2i", 0.3073, 0.6776, 0.4576]], "relaxed_in": "r²SCAN+rVV10", "before_relaxation": {"source": "a calculated one from the Alexandria database", "space_group": "P-3m1", "cell": {"a": 5.237, "c": 6.473}, "sites": [["Fe", "1a", 0, 0, 0], ["S", "2d", "1/3", "2/3", 0.2588], ["O", "2d", "1/3", "2/3", 0.4832], ["O", "6i", 0.1797, 0.8203, 0.1787]]}}, "notes_on_the_results": {"notes": ["A learned potential took the first steps in at least one of the crystal's relaxations, and DFT finished the one that gave this structure. No distortion of lower symmetry was looked for, except any that an order of spins or orbitals brings, so the crystal may be unstable against one.", "The crystal's relaxation began in space group P-3m1 with 11 atoms in the primitive cell, and didn't keep that symmetry.", "Through its 6 O, Fe shares corners with 6 S. Through its 4 O, S shares corners with 3 Fe.", "The strongest bonds, judged by their lengths, form layers, and the shortest contact between those is O–O at 2.70 Å.", "The formation energy is relative to ferromagnetic bcc Fe, orthorhombic S₈ and O₂ molecules.", "No other structure of this formula was found to lie lower.", "The magnetic order is undecided, since the states that were compared may fill their orbitals differently."]}, "run_times": {"relaxation_and_ground_state": ["The learned potential PET-OMat, first guess at the structure, which DFT may not use (11 atoms): 10 s on 4 vCPUs (AMD EPYC).", "r²SCAN+rVV10 single point, 7 runs (11 atoms): from 7 s (72 k-points, spin-polarised) to 10 s (288 k-points, spin-polarised, light settings) on 4 vCPUs (AMD EPYC), summing to 59 s.", "r²SCAN+rVV10 single point, 15 runs (spin-polarised): from 5 s (11 atoms, 288 k-points, light settings) to 21 s (44 atoms, 72 k-points, light settings) on 16 vCPUs, summing to 2.3 min.", "r²SCAN+rVV10 relaxation, 24 runs: from 9 s (11 atoms, 448 k-points, spin-polarised, 2 steps) to 2.1 min (44 atoms, 80 k-points, spin-polarised, 15 steps) on 16 vCPUs, summing to 16 min.", "r²SCAN+rVV10 single point, 15 runs (spin-polarised): from 13 s to 59 s (both of those: 22 atoms, 72 k-points, light settings) on 4 vCPUs (Intel Xeon), summing to 9.7 min.", "r²SCAN+rVV10 single point, 2 runs (22 atoms, 192 k-points, spin-polarised): 50 to 71 s each on 16 vCPUs (Intel Xeon).", "r²SCAN+rVV10 relaxation, 6 runs (spin-polarised): from 12 s (22 atoms, 72 k-points, 2 steps) to 3.0 min (22 atoms, 72 k-points, 13 steps) on 16 vCPUs (Intel Xeon), summing to 6.0 min.", "r²SCAN+rVV10 relaxation (11 atoms, 144 k-points, spin-polarised, 10 steps): 72 s on 4 vCPUs (Intel Xeon).", "r²SCAN+rVV10 single point with band energies, 3 runs (22 atoms, 192 k-points, spin-polarised): from 26 s (bands at 30 k-points) to 2.0 min (bands at 261 k-points) on 16 vCPUs (Intel Xeon), summing to 4.4 min.", "Together these used 9.0 vCPU-hours."]}}